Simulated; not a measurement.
{"material": "Fm-3m Al(111) on P6₃/mmc ZrNi₃(10-11)", "family": "joints between two conductors", "design": {"substrate": "ZrNi3", "film": "Al", "fit": 1}, "method": "One abrupt interface between two stoichiometric slabs in vacuum, at 0 K, with the film strained to the substrate. Indices are on the axes of each space group's standard setting. Each crystal was relaxed beforehand in r²SCAN+rVV10 in VASP. The learned potential PET-MAD ranked its faces and endings, and with D3 chose the arrangement, and but for magnetic metals and some other magnets set the film's thinning and inner displacements and each slab's far face, which DFT holds as they are. r²SCAN+rVV10 in our DFT code (PAW, 480 eV, dipole correction) relaxed up to 6 Å on each side of the interface, and the same atoms of each slab alone, for up to three pairs of endings. The values are those of the pair with the highest work of separation less the cost of its two cuts, which is the potential's less what the bare slabs gain in DFT.", "check_against_measurements": {"summary": "The works were compared with published values for 30 pairs. The 6 pairs of solid elements, whose values rest on estimated surface energies, were 0.27 J/m² off (root mean square), but the 24 of a metal on a carbide, nitride or boride, mostly measured as liquid drops and then raised by 28% (the median by which the solid metals' calculated surface energies exceed their liquids' measured surface tensions), were 1.3 J/m² too high on average, and their differences hardly beat predicting none (1.15 against 1.26 J/m²). The work functions of 41 faces, nearly all of elements, were 0.31 eV off, and 0.11 eV too low on average. Works between other compounds, and the distance, are unchecked. About a fifth of the library was added after this comparison: most of its magnets, ordered alloys and semimetals, every crystal of over 24 atoms, and those with Pr, Nd or a noble gas.", "properties": {"work of separation": {"bar": "missed, with an error in a change of 1.18 J/m², against a bar of 0.45 and 1.44 for predicting no change", "least_change_taken_as_resolved": "1.45 J/m²"}, "contact potential": {"bar": "missed, with an error in a change of 0.41 eV, against a bar of 0.30 and 0.82 for predicting no change", "least_change_taken_as_resolved": "0.45 eV"}}}, "warnings": ["Nothing tests how far the two crystals would react in time, or whether this interface could be grown. Other faces, endings or oxygen contents can give very different values."], "caution": "Some of these results are doubtful; see the notes after them.", "substrate": {"formula": "ZrNi3", "space_group": "P6_3/mmc", "lattice_lengths_A": [5.248, 5.248, 4.263], "face": "(10-11)", "cells_in_the_ending": 1, "outer_planes_before_relaxing": "Ni₂, Ni₂ at 0.6 Å, ZrNi at 1.6 Å, ZrNi at 2.1 Å", "on_the_relaxed_bare_face": "each element's outermost atom lies at a depth of 0.0 Å for Ni and 1.4 Å for Zr", "bare_work_function_eV": 4.68}, "film": {"formula": "Al", "space_group": "Fm-3m", "lattice_lengths_A": [3.978, 3.978, 3.978], "face": "(111)", "cells_in_the_ending": 1, "outer_planes_before_relaxing": "Al, Al at 2.3 Å", "note": "The lattice lengths are the unstrained crystal's, and the bare levels the strained film's.", "bare_work_function_eV": 4.16}, "fit": "14 cells of Al(111) on 3 of ZrNi₃(10-11), with [3-41] along [1-10-1], in 98.1 Å² and 180 atoms; the film is strained by +3.3% and −1.0% in the plane and −0.7% along its normal", "values": {"work_of_separation_J_per_m2": 4.65, "shortest_distance_across_A": 2.32, "contact_potential_eV": -0.52}, "standard_errors": {}, "definitions": {"work_of_separation_J_per_m2": "The energy to part the interface into two relaxed slabs, with the film still strained.", "shortest_distance_across_A": "The shortest distance between an atom of the substrate and one of the film.", "contact_potential_eV": "The film's work function less the substrate's, on the bare faces that join."}, "search": ["the learned potential PET-MAD, with D3's dispersion, relaxed 48 placings of 3 pairs of endings, and has a work of separation of 4.72 J/m² for this one", "ZrNi₃ ends, before relaxing and in one cell of its face, in Ni₂, Ni₂ at 0.6 Å, ZrNi at 1.6 Å, ZrNi at 2.1 Å"], "other_endings": ["in the same DFT with ZrNi₃ ending in Ni₂, ZrNi at 1.0 Å, ZrNi at 1.5 Å, Ni₂ at 2.5 Å, which ranks 0.69 J/m² behind: contact potential −0.26 eV and work of separation 3.83 J/m², with a bare work function of 4.42 eV for ZrNi₃ and Al–Ni nearest across (its joined cell's furthest atom, of Al, moved 1.02 Å)", "in the same DFT with ZrNi₃ ending in ZrNi, ZrNi at 0.5 Å, Ni₂ at 1.5 Å, Ni₂ at 2.1 Å, which ranks 1.59 J/m² behind: contact potential +0.30 eV and work of separation 3.06 J/m², with a bare work function of 3.86 eV for ZrNi₃ and Al–Ni nearest across (its joined cell's furthest atom, of Al, moved 1.38 Å; less sure, for a rearranged joined cell)"], "bonding": "shortest distance across 2.32 Å (Al–Ni, the film's atom first); contacts within 1.17 times their covalent radii and 0.7 Å of both atoms' shortest: Al–Ni 45.9 per nm² at 2.32–2.60 Å, Al–Zr 1.0 per nm² at 2.97 Å", "structure": {"cell_A": [[7.872, 6.232, 0.0], [-7.872, 6.232, 0.0], [0.0, 0.0, 38.4]], "symbols": "Zr Ni Ni Zr Ni Ni Ni Ni Zr Ni Ni Zr Ni Ni Ni Ni Zr Ni Ni Zr Ni Ni Ni Ni Zr Ni Ni Zr Ni Ni Ni Ni Zr Ni Ni Zr Ni Ni Ni Ni Zr Ni Ni Zr Ni Ni Ni Ni Zr Ni Ni Zr Ni Ni Ni Ni Zr Ni Ni Zr Ni Ni Ni Ni Zr Ni Ni Zr Ni Ni Ni Ni Zr Ni Ni Zr Ni Ni Ni Ni Zr Ni Ni Zr Ni Ni Ni Ni Zr Ni Ni Zr Ni Ni Ni Ni Al Al Al Al Al Al Al Al Al Al Al Al Al Al Al Al Al Al Al Al Al Al Al Al Al Al Al Al Al Al Al Al Al Al Al Al Al Al Al Al Al Al Al Al Al Al Al Al Al Al Al Al Al Al Al Al Al Al Al Al Al Al Al Al Al Al Al Al Al Al Al Al Al Al Al Al Al Al Al Al Al Al Al Al", "substrate_atoms": 96, "positions_from_the_learned_potential_A": [[2.63, 8.25, 7.02], [0.0, 8.46, 7.18], [0.0, 11.96, 7.59], [-5.25, 5.85, 7.43], [-3.91, 3.78, 8.42], [1.29, 10.02, 8.42], [1.24, 7.49, 9.05], [-1.24, 7.49, 9.05], [0.0, 11.66, 10.09], [-5.25, 5.53, 10.07], [0.0, 9.04, 10.5], [2.63, 9.13, 10.58], [-1.22, 7.07, 11.56], [1.22, 7.07, 11.56], [-4.02, 4.59, 12.15], [1.4, 10.82, 12.15], [0.0, 8.77, 13.16], [2.63, 8.87, 13.24], [-5.25, 6.13, 13.59], [0.0, 12.45, 13.68], [1.4, 10.41, 14.7], [-4.01, 4.18, 14.71], [-1.39, 7.93, 15.25], [1.41, 7.94, 15.27], [-5.25, 5.95, 16.24], [0.01, 12.21, 16.36], [2.63, 9.5, 16.72], [0.02, 9.56, 16.87], [1.47, 7.47, 17.75], [-1.44, 7.5, 17.73], [1.32, 11.36, 18.35], [-3.95, 5.1, 18.45], [-2.62, 8.25, 7.02], [2.63, 2.23, 7.18], [2.63, 5.72, 7.59], [5.25, 5.85, 7.43], [-1.29, 10.02, 8.42], [3.91, 3.78, 8.42], [-4.01, 7.49, 9.05], [1.39, 1.26, 9.05], [2.62, 5.43, 10.09], [5.25, 5.53, 10.07], [2.63, 2.81, 10.5], [-2.62, 9.13, 10.58], [-6.47, 7.07, 11.56], [-4.03, 7.07, 11.56], [-1.4, 10.82, 12.15], [4.02, 4.59, 12.15], [2.62, 2.54, 13.16], [-2.61, 8.85, 13.22], [5.25, 6.13, 13.58], [2.63, 6.23, 13.67], [4.05, 4.17, 14.63], [-1.36, 10.4, 14.68], [1.19, 1.7, 15.27], [-3.82, 7.92, 15.26], [5.25, 5.9, 16.2], [2.63, 5.93, 16.33], [-2.61, 9.48, 16.64], [2.62, 3.33, 16.67], [-3.93, 7.63, 17.93], [1.26, 1.4, 17.92], [3.94, 4.87, 18.36], [-1.29, 11.29, 18.38], [0.0, 2.01, 7.02], [-2.62, 2.23, 7.18], [-2.62, 5.72, 7.59], [0.0, 5.85, 7.43], [1.34, 3.78, 8.42], [-1.34, 3.78, 8.42], [-1.39, 1.26, 9.05], [4.01, 7.49, 9.05], [-2.62, 5.43, 10.09], [0.0, 5.53, 10.07], [-2.62, 2.81, 10.5], [0.0, 2.9, 10.58], [4.03, 7.07, 11.56], [6.47, 7.07, 11.56], [1.22, 4.59, 12.15], [-1.22, 4.59, 12.15], [-2.62, 2.54, 13.16], [-0.01, 2.62, 13.22], [-0.0, 6.13, 13.58], [-2.63, 6.22, 13.68], [-1.26, 4.17, 14.69], [1.19, 4.17, 14.64], [3.84, 7.95, 15.28], [-1.24, 1.71, 15.27], [0.0, 5.9, 16.2], [-2.65, 5.96, 16.36], [-0.03, 3.26, 16.66], [-2.65, 3.34, 16.9], [-1.25, 1.27, 17.77], [3.84, 7.47, 17.79], [-1.29, 5.1, 18.4], [1.34, 4.88, 18.37], [2.64, 3.54, 31.38], [-5.41, 8.14, 29.08], [-3.88, 8.73, 26.8], [2.68, 3.54, 24.52], [-5.38, 8.1, 22.12], [-2.41, 9.25, 18.96], [0.95, 1.32, 31.38], [-7.09, 5.92, 29.08], [-5.57, 6.51, 26.8], [0.99, 1.31, 24.52], [-7.0, 5.87, 22.19], [-5.3, 6.63, 19.75], [-0.74, 11.55, 31.38], [-0.91, 9.92, 29.08], [0.62, 10.51, 26.8], [-0.69, 11.55, 24.52], [-0.93, 9.88, 22.34], [0.18, 10.32, 20.09], [-2.43, 9.33, 31.38], [-2.59, 7.7, 29.08], [-1.07, 8.29, 26.8], [-2.38, 9.33, 24.52], [-2.56, 7.69, 22.23], [0.04, 7.73, 19.56], [-0.18, 3.99, 31.38], [-0.35, 2.35, 29.08], [1.18, 2.95, 26.8], [-0.13, 3.98, 24.52], [-0.26, 2.45, 21.86], [-0.19, 3.03, 19.0], [-1.86, 1.76, 31.38], [5.84, 6.36, 29.08], [-0.51, 0.72, 26.8], [-1.82, 1.76, 24.52], [6.01, 6.52, 22.33], [-0.14, 0.47, 19.77], [4.32, 5.77, 31.38], [4.15, 4.13, 29.08], [5.68, 4.73, 26.8], [4.37, 5.76, 24.52], [4.15, 4.01, 22.33], [5.24, 5.16, 20.33], [-1.3, 6.66, 31.38], [-1.47, 5.03, 29.08], [0.06, 5.62, 26.8], [-1.26, 6.66, 24.52], [-1.5, 5.02, 22.4], [0.07, 5.25, 20.35], [-2.99, 4.43, 31.38], [-3.16, 2.8, 29.08], [-1.63, 3.39, 26.8], [-2.94, 4.43, 24.52], [-3.13, 2.74, 22.28], [-2.61, 4.05, 20.1], [3.2, 8.44, 31.38], [3.03, 6.81, 29.08], [4.55, 7.4, 26.8], [3.24, 8.44, 24.52], [3.14, 6.76, 22.24], [5.16, 7.7, 19.72], [1.51, 6.21, 31.38], [1.34, 4.58, 29.08], [2.87, 5.17, 26.8], [1.56, 6.21, 24.52], [1.49, 4.51, 22.35], [2.63, 3.16, 19.64], [-4.11, 7.1, 31.38], [-4.28, 5.47, 29.08], [-2.76, 6.06, 26.8], [-4.07, 7.1, 24.52], [-4.23, 5.45, 22.1], [-2.55, 6.67, 19.76], [-5.8, 4.88, 31.38], [1.9, 9.48, 29.08], [-4.44, 3.84, 26.8], [-5.75, 4.87, 24.52], [1.97, 9.41, 22.05], [2.61, 9.35, 19.1], [0.39, 8.88, 31.38], [0.22, 7.25, 29.08], [1.74, 7.84, 26.8], [0.43, 8.88, 24.52], [0.28, 7.23, 22.22], [2.63, 6.42, 19.67]], "relaxed_positions_A": [[2.63, 8.25, 7.02], [0.0, 8.46, 7.18], [0.0, 11.96, 7.59], [-5.25, 5.85, 7.43], [-3.91, 3.78, 8.42], [1.29, 10.02, 8.42], [1.24, 7.49, 9.05], [-1.24, 7.49, 9.05], [0.0, 11.66, 10.09], [-5.25, 5.53, 10.07], [0.0, 9.04, 10.5], [2.63, 9.13, 10.58], [-1.22, 7.07, 11.56], [1.22, 7.07, 11.56], [-4.02, 4.59, 12.15], [1.4, 10.82, 12.15], [0.0, 8.77, 13.16], [2.63, 8.87, 13.24], [-5.25, 6.13, 13.61], [0.0, 12.44, 13.69], [1.39, 10.4, 14.7], [-4.01, 4.16, 14.71], [-1.38, 7.92, 15.24], [1.41, 7.93, 15.26], [-5.24, 5.91, 16.25], [0.01, 12.18, 16.35], [2.63, 9.51, 16.72], [0.02, 9.53, 16.89], [1.47, 7.45, 17.74], [-1.44, 7.46, 17.72], [1.31, 11.32, 18.37], [-3.93, 5.07, 18.45], [-2.62, 8.25, 7.02], [2.63, 2.23, 7.18], [2.63, 5.72, 7.59], [5.25, 5.85, 7.43], [-1.29, 10.02, 8.42], [3.91, 3.78, 8.42], [-4.01, 7.49, 9.05], [1.39, 1.26, 9.05], [2.62, 5.43, 10.09], [5.25, 5.53, 10.07], [2.63, 2.81, 10.5], [-2.62, 9.13, 10.58], [-6.47, 7.07, 11.56], [-4.03, 7.07, 11.56], [-1.4, 10.82, 12.15], [4.02, 4.59, 12.15], [2.62, 2.54, 13.16], [-2.62, 8.85, 13.22], [5.25, 6.13, 13.59], [2.63, 6.22, 13.68], [4.03, 4.16, 14.65], [-1.36, 10.39, 14.68], [1.21, 1.68, 15.26], [-3.84, 7.91, 15.26], [5.25, 5.88, 16.2], [2.64, 5.89, 16.32], [-2.62, 9.47, 16.64], [2.62, 3.29, 16.72], [-3.9, 7.58, 17.91], [1.24, 1.33, 17.88], [3.94, 4.88, 18.37], [-1.31, 11.27, 18.38], [0.0, 2.01, 7.02], [-2.62, 2.23, 7.18], [-2.62, 5.72, 7.59], [0.0, 5.85, 7.43], [1.34, 3.78, 8.42], [-1.34, 3.78, 8.42], [-1.39, 1.26, 9.05], [4.01, 7.49, 9.05], [-2.62, 5.43, 10.09], [0.0, 5.53, 10.07], [-2.62, 2.81, 10.5], [0.0, 2.9, 10.58], [4.03, 7.07, 11.56], [6.47, 7.07, 11.56], [1.22, 4.59, 12.15], [-1.22, 4.59, 12.15], [-2.62, 2.54, 13.16], [-0.01, 2.62, 13.22], [-0.0, 6.13, 13.59], [-2.63, 6.21, 13.69], [-1.26, 4.16, 14.69], [1.21, 4.16, 14.65], [3.85, 7.93, 15.27], [-1.24, 1.69, 15.26], [0.01, 5.88, 16.21], [-2.65, 5.93, 16.35], [-0.01, 3.24, 16.66], [-2.64, 3.31, 16.92], [-1.23, 1.24, 17.76], [3.84, 7.46, 17.78], [-1.29, 5.07, 18.4], [1.34, 4.89, 18.38], [2.63, 3.52, 31.51], [-5.41, 8.12, 29.21], [-3.88, 8.71, 26.93], [2.68, 3.52, 24.65], [-5.38, 8.09, 22.14], [-2.4, 9.21, 18.97], [0.94, 1.29, 31.51], [-7.1, 5.89, 29.21], [-5.57, 6.48, 26.93], [0.99, 1.29, 24.65], [-7.0, 5.85, 22.2], [-5.29, 6.66, 19.73], [-0.74, 11.53, 31.51], [-0.91, 9.9, 29.21], [0.61, 10.49, 26.93], [-0.7, 11.53, 24.65], [-0.94, 9.88, 22.4], [0.14, 10.23, 20.08], [-2.43, 9.31, 31.51], [-2.6, 7.67, 29.21], [-1.07, 8.26, 26.93], [-2.38, 9.3, 24.65], [-2.56, 7.67, 22.29], [0.03, 7.63, 19.55], [-0.18, 3.96, 31.51], [-0.35, 2.33, 29.21], [1.18, 2.92, 26.93], [-0.14, 3.96, 24.65], [-0.29, 2.48, 21.81], [-0.17, 2.99, 18.99], [-1.87, 1.74, 31.51], [5.84, 6.34, 29.21], [-0.51, 0.7, 26.93], [-1.82, 1.74, 24.65], [6.03, 6.49, 22.36], [-0.13, 0.41, 19.76], [4.32, 5.74, 31.51], [4.15, 4.11, 29.21], [5.68, 4.7, 26.93], [4.36, 5.74, 24.65], [4.15, 4.0, 22.43], [5.22, 5.09, 20.37], [-1.3, 6.64, 31.51], [-1.47, 5.0, 29.21], [0.05, 5.59, 26.93], [-1.26, 6.63, 24.65], [-1.52, 5.02, 22.46], [0.07, 5.15, 20.38], [-2.99, 4.41, 31.51], [-3.16, 2.78, 29.21], [-1.64, 3.37, 26.93], [-2.95, 4.41, 24.65], [-3.14, 2.72, 22.32], [-2.59, 4.0, 20.11], [3.19, 8.42, 31.51], [3.02, 6.78, 29.21], [4.55, 7.37, 26.93], [3.24, 8.41, 24.65], [3.13, 6.73, 22.28], [5.18, 7.63, 19.69], [1.51, 6.19, 31.51], [1.34, 4.56, 29.21], [2.86, 5.15, 26.93], [1.55, 6.19, 24.65], [1.47, 4.5, 22.46], [2.64, 3.19, 19.69], [-4.12, 7.08, 31.51], [-4.29, 5.45, 29.21], [-2.76, 6.04, 26.93], [-4.07, 7.08, 24.65], [-4.23, 5.44, 22.11], [-2.56, 6.63, 19.78], [-5.8, 4.85, 31.51], [1.9, 9.45, 29.21], [-4.45, 3.81, 26.93], [-5.76, 4.85, 24.65], [1.96, 9.39, 22.05], [2.61, 9.32, 19.11], [0.38, 8.86, 31.51], [0.21, 7.23, 29.21], [1.74, 7.82, 26.93], [0.43, 8.86, 24.65], [0.26, 7.21, 22.24], [2.62, 6.44, 19.67]], "largest_force_eV_per_A": 0.017}, "notes_on_the_results": {"warnings": ["The joined cell has rearranged, moving an atom of Al in Al by 2.0 Å, and another search could end elsewhere."]}, "run_times": ["structure search with the learned potential PET-MAD and D3 (180 atoms): 432 s on 16 vCPUs (AMD EPYC).", "r²SCAN+rVV10 relaxation of a slab in our DFT code, 7 runs (84 to 180 atoms): 48 to 658 s each on 16 vCPUs (AMD EPYC, Intel Xeon).", "r²SCAN+rVV10 single point of a slab in our DFT code, 7 runs (84 to 180 atoms): 50 to 1,065 s each on 16 vCPUs (AMD EPYC, Intel Xeon)."]}